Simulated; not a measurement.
{"series": "Wet etching of GeH(GeH₃)(SiH₃)–SiH₃, with 3 further water molecules", "what_changes": "the etchant", "about": "These values are gathered from the members' own records, and the series may have further members that aren't given here. A pair of members is compared in the methods that have both. The methods disagree on it if two put it in opposite orders, each by more than any stated margin, and it's otherwise too close to tell if one is within that margin. Signs are counted likewise. A percentage is null where the mean size is within the margin. Agreement between methods doesn't show that they're right.", "quantities": [{"quantity": "the free-energy barrier at 25 °C, in kJ/mol, as the largest rise from the separate reactants, their complex or an intermediate", "methods_and_checks": ["Each cluster is a free molecule, whose name gives the bond that breaks after a dash, or as atoms 1 and 2 of its SMILES, and one step's rate isn't a film's etch rate. The functionals' values are def2-TZVPD single points by PySCF 2.15.1, in SMD water unless another continuum is named, on B3LYP-D4's structures, which a learned potential proposed, and with B3LYP-D4's vibrations. Any CCSD(T) is Psi4 1.11's DLPNO, with MP2's correction to the basis limit and ωB97M-V's solvation. The separate reactants are the cluster alone, and the etchant with its waters, each at 1 mol/L but for water, which is pure. Every method's barrier is along the path whose top is the lowest found by ωB97M-V, though it may start from a minimum beside that path, and every method's highest free energy is on that same path, which needn't be the lowest by the other methods. These calculations missed their check against measurements. ωB97M-V's barriers are 13 kJ/mol (17%) off on average for molecules in water, and order 49 of 53 clearly different pairs rightly, but its differences are about as far off as the measured ones are large. Against films' etch rates it's 27 kJ/mol (30%) off for Si, Ge and their compounds, and 44 (54%) too low for metals' oxides. It orders only 24 of 35 clear pairs of films rightly, and wrongly makes nitride faster than silica in dilute HF, and Ge slower than Si in H₂O₂.", {"for": ["OH⁻"], "about": "Water's own path also runs in such a bath, so a barrier above water's doesn't mean that this etchant slows the step."}, {"for": ["H₂O₂, as an oxidant", "HO₂⁻, as an oxidant", "peracetic acid, as an oxidant"], "about": "In our oxidations by peroxides, ωB97M-V is on average 14 kJ/mol (about 12% of the barrier) above CCSD(T) at 100 highest saddles whose O–O is over 1.7 Å, by up to 49, but on average level with it at 292 shorter ones. So a barrier with a long O–O is probably too high, and its choice between two mechanisms with unlike O–O lengths is unreliable."}, {"for": ["H₂O₂, as an oxidant", "HO₂⁻, as an oxidant", "peracetic acid, as an oxidant"], "about": "The products' complex is the lowest oxidised form that was found, which may lie further steps beyond the last saddle."}], "members": [{"member": "water", "note": "Direct.", "ωB97M-V": 196.2, "PBE0-D3(BJ)": 197.9, "r²SCAN-D4": 200.6, "LC-ωPBE-D3(BJ)": 209.2, "ωB97M-V in C-PCM": 210.1}, {"member": "OH⁻", "note": "Direct.", "ωB97M-V": 126.7, "PBE0-D3(BJ)": 132.1, "r²SCAN-D4": 133.7, "LC-ωPBE-D3(BJ)": 143.0, "ωB97M-V in C-PCM": 123.7}, {"member": "HF", "note": "Direct.", "ωB97M-V": 178.9, "PBE0-D3(BJ)": 179.6, "r²SCAN-D4": 175.3, "LC-ωPBE-D3(BJ)": 185.9, "ωB97M-V in C-PCM": 191.8}, {"member": "F⁻", "note": "Direct.", "ωB97M-V": 175.6, "PBE0-D3(BJ)": 182.0, "r²SCAN-D4": 181.3, "LC-ωPBE-D3(BJ)": 193.8, "ωB97M-V in C-PCM": 179.3}, {"member": "HF₂⁻", "note": "Direct.", "ωB97M-V": 177.2, "PBE0-D3(BJ)": 186.0, "r²SCAN-D4": 174.2, "LC-ωPBE-D3(BJ)": 193.1, "ωB97M-V in C-PCM": 182.2}, {"member": "H₂O₂, as an oxidant", "note": "Oxidation in several steps.", "ωB97M-V": 129.3, "PBE0-D3(BJ)": 124.6, "LC-ωPBE-D3(BJ)": 164.2, "ωB97M-V in C-PCM": 131.0}, {"member": "HO₂⁻, as an oxidant", "note": "Oxidation in several steps.", "ωB97M-V": 56.0, "r²SCAN-D4": 46.1, "LC-ωPBE-D3(BJ)": 102.0, "ωB97M-V in C-PCM": 47.2}, {"member": "peracetic acid, as an oxidant", "note": "Oxidation in one step.", "ωB97M-V": 110.2, "PBE0-D3(BJ)": 97.4, "r²SCAN-D4": 70.5, "LC-ωPBE-D3(BJ)": 128.1, "ωB97M-V in C-PCM": 130.6}]}, {"quantity": "the path's highest free energy above the separate reactants at 25 °C, in kJ/mol", "methods_and_checks": ["Each cluster is a free molecule, whose name gives the bond that breaks after a dash, or as atoms 1 and 2 of its SMILES, and one step's rate isn't a film's etch rate. The functionals' values are def2-TZVPD single points by PySCF 2.15.1, in SMD water unless another continuum is named, on B3LYP-D4's structures, which a learned potential proposed, and with B3LYP-D4's vibrations. Any CCSD(T) is Psi4 1.11's DLPNO, with MP2's correction to the basis limit and ωB97M-V's solvation. The separate reactants are the cluster alone, and the etchant with its waters, each at 1 mol/L but for water, which is pure. Every method's barrier is along the path whose top is the lowest found by ωB97M-V, though it may start from a minimum beside that path, and every method's highest free energy is on that same path, which needn't be the lowest by the other methods. These calculations missed their check against measurements. ωB97M-V's barriers are 13 kJ/mol (17%) off on average for molecules in water, and order 49 of 53 clearly different pairs rightly, but its differences are about as far off as the measured ones are large. Against films' etch rates it's 27 kJ/mol (30%) off for Si, Ge and their compounds, and 44 (54%) too low for metals' oxides. It orders only 24 of 35 clear pairs of films rightly, and wrongly makes nitride faster than silica in dilute HF, and Ge slower than Si in H₂O₂.", {"for": ["OH⁻"], "about": "Water's own path also runs in such a bath, so a barrier above water's doesn't mean that this etchant slows the step."}, {"for": ["H₂O₂, as an oxidant", "HO₂⁻, as an oxidant", "peracetic acid, as an oxidant"], "about": "In our oxidations by peroxides, ωB97M-V is on average 14 kJ/mol (about 12% of the barrier) above CCSD(T) at 100 highest saddles whose O–O is over 1.7 Å, by up to 49, but on average level with it at 292 shorter ones. So a barrier with a long O–O is probably too high, and its choice between two mechanisms with unlike O–O lengths is unreliable."}, {"for": ["H₂O₂, as an oxidant", "HO₂⁻, as an oxidant", "peracetic acid, as an oxidant"], "about": "The products' complex is the lowest oxidised form that was found, which may lie further steps beyond the last saddle."}], "members": [{"member": "water", "ωB97M-V": 196.2, "PBE0-D3(BJ)": 197.9, "r²SCAN-D4": 200.6, "LC-ωPBE-D3(BJ)": 209.2, "ωB97M-V in C-PCM": 210.1}, {"member": "OH⁻", "ωB97M-V": 126.7, "PBE0-D3(BJ)": 132.1, "r²SCAN-D4": 133.7, "LC-ωPBE-D3(BJ)": 143.0, "ωB97M-V in C-PCM": 123.7}, {"member": "HF", "ωB97M-V": 178.9, "PBE0-D3(BJ)": 179.6, "r²SCAN-D4": 175.3, "LC-ωPBE-D3(BJ)": 185.9, "ωB97M-V in C-PCM": 191.8}, {"member": "F⁻", "ωB97M-V": 175.6, "PBE0-D3(BJ)": 182.0, "r²SCAN-D4": 181.3, "LC-ωPBE-D3(BJ)": 193.8, "ωB97M-V in C-PCM": 179.3}, {"member": "HF₂⁻", "ωB97M-V": 177.2, "PBE0-D3(BJ)": 186.0, "r²SCAN-D4": 174.2, "LC-ωPBE-D3(BJ)": 193.1, "ωB97M-V in C-PCM": 182.2}, {"member": "H₂O₂, as an oxidant", "ωB97M-V": 129.3, "PBE0-D3(BJ)": 124.6, "LC-ωPBE-D3(BJ)": 164.2, "ωB97M-V in C-PCM": 131.0}, {"member": "HO₂⁻, as an oxidant", "ωB97M-V": 56.0, "r²SCAN-D4": 46.1, "LC-ωPBE-D3(BJ)": 102.0, "ωB97M-V in C-PCM": 47.2}, {"member": "peracetic acid, as an oxidant", "ωB97M-V": 110.2, "PBE0-D3(BJ)": 97.4, "r²SCAN-D4": 70.5, "LC-ωPBE-D3(BJ)": 128.1, "ωB97M-V in C-PCM": 130.6}]}, {"quantity": "the free energy of the whole reaction with the neutral reagent, between separate molecules with no explicit water at 25 °C, in kJ/mol", "methods_and_checks": ["Each cluster is a free molecule, whose name gives the bond that breaks after a dash, or as atoms 1 and 2 of its SMILES, and one step's rate isn't a film's etch rate. The functionals' values are def2-TZVPD single points by PySCF 2.15.1, in SMD water unless another continuum is named, on B3LYP-D4's structures, which a learned potential proposed, and with B3LYP-D4's vibrations. Any CCSD(T) is Psi4 1.11's DLPNO, with MP2's correction to the basis limit and ωB97M-V's solvation. The separate reactants are the cluster alone, and the etchant with its waters, each at 1 mol/L but for water, which is pure.", "Against eight measured equilibria, ωB97M-V's net reactions are 28 kJ/mol (109%) too favourable for the four in which HF replaces a borate's OH, and 6 (47%) off on average for the rest.", {"for": ["HF"], "about": "Against the NBS tables (Wagman et al., J. Phys. Chem. Ref. Data 11, Suppl. 2, 1982), ωB97M-V in SMD hydrates a lone HF 14 kJ/mol (43%) too weakly, and a water 4 kJ/mol (16%) too strongly, which by itself makes the side with HF too high."}], "members": [{"member": "water", "ωB97M-V": 3.4, "PBE0-D3(BJ)": 18.7, "r²SCAN-D4": 7.3, "LC-ωPBE-D3(BJ)": 13.7, "CCSD(T)": 11.7, "ωB97M-V in C-PCM": 4.3}, {"member": "HF", "ωB97M-V": -29.2, "PBE0-D3(BJ)": -10.4, "r²SCAN-D4": -24.6, "LC-ωPBE-D3(BJ)": -17.7, "CCSD(T)": -16.2, "ωB97M-V in C-PCM": -25.3}, {"member": "H₂O₂, as an oxidant", "ωB97M-V": -412.6, "PBE0-D3(BJ)": -391.3, "r²SCAN-D4": -402.4, "LC-ωPBE-D3(BJ)": -405.5, "CCSD(T)": -418.0, "ωB97M-V in C-PCM": -410.0}, {"member": "peracetic acid, as an oxidant", "ωB97M-V": -416.0, "PBE0-D3(BJ)": -392.3, "r²SCAN-D4": -396.3, "LC-ωPBE-D3(BJ)": -409.9, "CCSD(T)": -418.6, "ωB97M-V in C-PCM": -411.4}], "agreement": {"margin": 4.0, "all methods": {"on_each_member's_sign": {"agree": 3, "disagree": 0, "too_close_to_tell": 1}, "on_each_pair's_order": {"agree": 5, "disagree": 1}}, "PBE0-D3(BJ) against ωB97M-V": {"on_each_member's_sign": {"agree": 3, "disagree": 0, "too_close_to_tell": 1}, "on_each_pair's_order": {"agree": 5, "disagree": 0, "too_close_to_tell": 1}, "mean_difference": 19.8, "mean_absolute_difference_as_percent_of_the_mean_size": 9.2, "mean_absolute_difference_in_changes_between_members_as_percent_of_their_mean_size": 1.7}, "r²SCAN-D4 against ωB97M-V": {"on_each_member's_sign": {"agree": 3, "disagree": 0, "too_close_to_tell": 1}, "on_each_pair's_order": {"agree": 5, "disagree": 0, "too_close_to_tell": 1}, "mean_difference": 9.6, "mean_absolute_difference_as_percent_of_the_mean_size": 4.5, "mean_absolute_difference_in_changes_between_members_as_percent_of_their_mean_size": 3.2}, "LC-ωPBE-D3(BJ) against ωB97M-V": {"on_each_member's_sign": {"agree": 3, "disagree": 0, "too_close_to_tell": 1}, "on_each_pair's_order": {"agree": 5, "disagree": 0, "too_close_to_tell": 1}, "mean_difference": 8.75, "mean_absolute_difference_as_percent_of_the_mean_size": 4.1, "mean_absolute_difference_in_changes_between_members_as_percent_of_their_mean_size": 1.2}, "CCSD(T) against ωB97M-V": {"on_each_member's_sign": {"agree": 3, "disagree": 0, "too_close_to_tell": 1}, "on_each_pair's_order": {"agree": 5, "disagree": 0, "too_close_to_tell": 1}, "mean_difference": 3.32, "mean_absolute_difference_as_percent_of_the_mean_size": 3.4, "mean_absolute_difference_in_changes_between_members_as_percent_of_their_mean_size": 4.0}, "ωB97M-V in C-PCM against ωB97M-V": {"on_each_member's_sign": {"agree": 3, "disagree": 0, "too_close_to_tell": 1}, "on_each_pair's_order": {"agree": 5, "disagree": 0, "too_close_to_tell": 1}, "mean_difference": 3.0, "mean_absolute_difference_as_percent_of_the_mean_size": 1.4, "mean_absolute_difference_in_changes_between_members_as_percent_of_their_mean_size": 0.8}}}]}